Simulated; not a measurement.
{"formula": "Co4Ga3Al", "space_group": "P4/mmm", "property": "phonon spectrum", "method": {"name": "harmonic phonons by finite displacements in r²SCAN", "program": "The DFT code for the forces and phonopy 4.13 for the interpolation, with our own scripts for the force constants and sums", "known_error": "In our tests on crystals that r²SCAN makes magnetic metals, the highest optical frequency at Γ, without any longitudinal shift, was typically 4% from the measured one and at worst 19% (12 crystals), but it gave a stable ferromagnet (hcp Co) a large imaginary mode in two programs."}, "notes": ["The force constants are from frozen waves at 10 distinct wavevectors, on a superlattice that is at least 11 Å across.", "The electrons are smeared by 0.15 eV, which weakens any anomaly that comes from the Fermi surface.", "The sums over the modes are given whether or not the crystal survives to each temperature, and leave out anharmonicity, thermal expansion, the electrons' part and the spins' part.", "The k-points can move a metal's low modes far: in our tests a denser mesh raised one by half in one metal, and made a large imaginary one real in another.", "The spectrum is that of this magnetic state, and weak moments that the real metal lacks could hide an instability.", "An instability that the Fermi surface causes between the calculated wavevectors could be missed, as could a weak one to a uniform strain.", "The Debye temperature is that of a Debye spectrum with the same mean frequency, and can lie far from the usual one, which rests on the sound waves.", "The dispersion's lines are in the reciprocal axes of the conventional cell, and run from Γ up to the wave that doubles the primitive cell. A point with * is interpolated, which is least sure for the lowest branches, and can make a real mode imaginary.", "The remaining notes are on the crystal's structure and ground state.", "r²SCAN can give a metal moments that are too large, or that the real one lacks, and can choose the wrong order."], "structure": {"cell": {"a": 2.872, "c": 11.195}, "sites": [["Co", "2g", 0, 0, 0.1257], ["Co", "2g", 0, 0, 0.3747], ["Ga", "1c", 0.5, 0.5, 0], ["Ga", "2h", 0.5, 0.5, 0.2513], ["Al", "1d", 0.5, 0.5, 0.5]], "relaxed_in": "r²SCAN", "starting_structure": "a calculated one from the Alexandria database"}, "values": {"has_imaginary_modes": false, "highest_frequency_cm-1": 384, "optical_frequencies_at_gamma_cm-1": [105, 105, 113, 113, 162, 173, 187, 187, 193, 193, 234, 234, 238, 238, 248, 251, 259, 270, 316, 316, 378], "frequencies_at_zone_boundary_cm-1": {"Z": [56, 56, 58, 58, 87, 92, 149, 149, 159, 159, 215, 215, 220, 220, 220, 229, 243, 243, 254, 261, 271, 316, 316, 380], "M": [132, 132, 159, 159, 175, 179, 179, 202, 204, 211, 218, 224, 224, 225, 235, 244, 244, 277, 277, 284, 284, 340, 368, 368], "A": [135, 135, 151, 151, 179, 191, 191, 197, 202, 210, 211, 211, 221, 226, 235, 255, 255, 269, 269, 288, 288, 340, 368, 368], "X": [139, 142, 157, 161, 166, 170, 176, 177, 181, 183, 183, 195, 206, 218, 223, 244, 259, 271, 273, 280, 288, 289, 360, 384], "R": [142, 143, 155, 156, 169, 170, 176, 177, 181, 185, 186, 193, 210, 216, 221, 253, 256, 258, 278, 285, 286, 288, 360, 384]}, "dispersion_cm-1": {"(ζ, 0, 0)": {"ζ = 0": [0, 0, 0, 105, 105, 113, 113, 162, 173, 187, 187, 193, 193, 234, 234, 238, 238, 248, 251, 259, 270, 316, 316, 378], "ζ = 1/8*": [56, 58, 78, 99, 106, 115, 124, 177, 179, 189, 189, 190, 193, 231, 234, 234, 240, 246, 259, 260, 267, 313, 329, 373], "ζ = 1/4*": [101, 107, 108, 109, 138, 148, 148, 164, 170, 192, 199, 211, 215, 222, 224, 224, 237, 247, 266, 268, 276, 304, 356, 363], "ζ = 3/8*": [127, 129, 146, 147, 151, 161, 162, 167, 196, 198, 199, 202, 203, 216, 220, 229, 254, 258, 270, 278, 286, 294, 359, 377], "ζ = 1/2": [139, 142, 157, 161, 166, 170, 176, 177, 181, 183, 183, 195, 206, 218, 223, 244, 259, 271, 273, 280, 288, 289, 360, 384]}, "(ζ, ζ, 0)": {"ζ = 0": [0, 0, 0, 105, 105, 113, 113, 162, 173, 187, 187, 193, 193, 234, 234, 238, 238, 248, 251, 259, 270, 316, 316, 378], "ζ = 1/8*": [57, 77, 109, 110, 112, 122, 125, 172, 181, 187, 198, 201, 202, 225, 230, 239, 243, 244, 260, 260, 262, 324, 327, 368], "ζ = 1/4": [97, 132, 134, 142, 147, 150, 161, 177, 198, 200, 201, 214, 219, 225, 235, 245, 248, 254, 260, 260, 262, 342, 342, 353], "ζ = 3/8*": [121, 152, 163, 166, 170, 173, 174, 183, 186, 202, 213, 214, 217, 229, 237, 245, 261, 269, 270, 271, 277, 345, 359, 360], "ζ = 1/2": [132, 132, 159, 159, 175, 179, 179, 202, 204, 211, 218, 224, 224, 225, 235, 244, 244, 277, 277, 284, 284, 340, 368, 368]}, "(0, 0, ζ)": {"ζ = 0": [0, 0, 0, 105, 105, 113, 113, 162, 173, 187, 187, 193, 193, 234, 234, 238, 238, 248, 251, 259, 270, 316, 316, 378], "ζ = 1/8*": [15, 15, 23, 96, 96, 122, 122, 149, 181, 181, 185, 198, 198, 232, 232, 240, 240, 247, 251, 260, 270, 316, 316, 378], "ζ = 1/4*": [29, 29, 46, 84, 84, 130, 132, 132, 173, 173, 199, 205, 205, 228, 228, 242, 242, 242, 251, 261, 270, 316, 316, 379], "ζ = 3/8*": [43, 43, 68, 71, 71, 110, 142, 142, 165, 165, 211, 211, 212, 224, 224, 234, 243, 243, 253, 261, 271, 316, 316, 380], "ζ = 1/2": [56, 56, 58, 58, 87, 92, 149, 149, 159, 159, 215, 215, 220, 220, 220, 229, 243, 243, 254, 261, 271, 316, 316, 380]}}, "density_of_states": {"bin_width_cm-1": 20, "percent_of_modes": [0, 0, 0, 1, 2, 3, 6, 9, 12, 10, 12, 8, 10, 12, 2, 2, 2, 5, 3, 0]}, "mean_frequency_cm-1": 217, "mean_frequency_by_element_cm-1": {"Co": 206, "Ga": 195, "Al": 323}, "debye_temperature_of_the_mean_frequency_K": 416, "widest_gap_cm-1": 0, "zero_point_energy_meV_per_atom": 40.3, "vibrational_free_energy_meV_per_atom": {"50 K": 40, "100 K": 38, "200 K": 26, "298 K": 3, "600 K": -108, "1000 K": -314}, "vibrational_entropy_J_per_K_mol_atoms": {"50 K": 1.1, "100 K": 6.3, "200 K": 17.8, "298 K": 26.4, "600 K": 42.9, "1000 K": 55.5}, "isochoric_heat_capacity_J_per_K_mol_atoms": {"50 K": 3.4, "100 K": 12.2, "200 K": 20.2, "298 K": 22.6, "600 K": 24.3, "1000 K": 24.7}, "isochoric_specific_heat_at_298_K_J_per_g_K": 0.384, "mean_on_site_force_constant_N_per_m": {"Co": 159, "Ga": 169, "Al": 172}, "rms_displacement_along_one_axis_at_298_K_Å": {"Co": 0.065, "Ga": 0.064, "Al": 0.064}, "rms_displacement_along_one_axis_at_0_K_Å": {"Co": 0.039, "Ga": 0.037, "Al": 0.046}, "rms_displacement_by_axis_at_298_K_Å": {"Co": {"c": 0.064, "perpendicular to c": 0.066}, "Ga": {"c": 0.063, "perpendicular to c": 0.064}, "Al": {"c": 0.063, "perpendicular to c": 0.065}}}, "ground_state": {"method": "r²SCAN", "program": "dft", "energy_above_hull_meV_per_atom": 0, "magnetic_order": "antiferromagnetic"}, "notes_on_the_results": {"notes": ["The zone's boundary is listed only where a wave doubles the cell. The softest mode there has 54% of its kinetic energy on Ga and 46% on Co, and moves the atoms mostly perpendicular to c.", "The spectrum has no gap wider than 6 cm⁻¹.", "The forces are those of its calculated antiferromagnetic order at 0 K."]}, "run_times": {"this_property": ["r²SCAN single point (8 atoms, 1,152 k-points, spin-polarised): 65 s on 4 vCPUs (Intel Xeon).", "r²SCAN single point, 50 runs (spin-polarised): from 37 s (8 atoms, 1,152 k-points) to 12 min (32 atoms, 288 k-points) on 16 vCPUs, summing to 3.2 h.", "phonopy, phonon spectrum and thermal properties from given force constants (8 atoms): 1 s on 4 vCPUs (Intel Xeon).", "phonopy, phonon density of states from given force constants (8 atoms): 2 s on 4 vCPUs (Intel Xeon).", "phonopy, phonon dispersion from given force constants (8 atoms): 1 s on 4 vCPUs (Intel Xeon).", "Together these used 51 vCPU-hours."]}}